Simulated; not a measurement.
{"formula": "CuPS3", "space_group": "P4_2/mnm", "property": "vacancy", "of": {"defect": "P vacancy", "charge": 0}, "method": {"name": "r²SCAN supercell, relaxed in a fixed cell", "program": "dft", "known_error": "In 25 pure metals the vacancy's energy was 0.3 eV from the measured one on average and up to 1.1 eV off, and five vacancies other than O's in compounds with a gap were 0.2 to 1.1 eV too low; no alloy or metallic compound was checked, and of magnetic compounds only two oxides, whose O vacancies were 0.3 and 0.9 eV too high."}, "notes": ["It is in a supercell of 80 atoms that repeats every 10.6 Å.", "In the compound the chemical potential of P is at most its element's, and wherever it is lower, the vacancy costs less by as much.", "Only the neutral defect was calculated, though in a crystal with a gap a charged one may cost less.", "The remaining notes are on the crystal's structure and ground state.", "r²SCAN puts Cu's and Ag's filled d levels too high, so such a compound's gap is typically 0.6 to 1.1 eV too narrow, and can close."], "values": {"formation_energy_with_its_atom_put_in_its_element_eV": 2.44, "the_same_with_no_atom_moved_eV": 5.05, "element_as": "black P (space group Cmce; measured enthalpies usually start from red P or else from white P, which lies higher)", "change_of_net_moment_muB": 0.9}, "structure": {"cell": {"a": 5.318, "c": 14.903}, "sites": [["Cu", "4d", 0, 0.5, 0.25], ["P", "4e", 0, 0, 0.0957], ["S", "4f", 0.2089, 0.2089, 0], ["S", "8j", 0.2671, 0.2671, 0.3366]], "relaxed_in": "r²SCAN", "starting_structure": "a calculated one from the Materials Project"}, "ground_state": {"method": "r²SCAN", "program": "dft", "energy_above_hull_meV_per_atom": 0, "magnetic_order": "none"}, "notes_on_the_results": {"notes": ["Relaxing moves the nearest atoms: 4 S by between 1.23 Å inwards and 0.42 Å outwards. The distances that shorten by 0.4 Å or more, to under 3.6 Å, are 1 S–S from 3.39 to 2.04 Å, 1 S–S from 3.50 to 2.09 Å, 1 Cu–Cu from 3.76 to 3.19 Å, 1 Cu–S from 4.29 to 3.44 Å, 1 Cu–S from 4.18 to 3.57 Å, 1 Cu–S from 4.29 to 3.59 Å and 1 more, which may include new bonds. One further Cu atom moves by 0.6 Å.", "The crystal's gap in r²SCAN is 1.41 eV, and the vacancy leaves 1.0 empty states about 0.2 eV above the valence band.", "A learned potential (PET-OMat) gave DFT its first guess. It also pushed the atoms around this vacancy to look for other minima, and the lowest that it reached in that way led DFT to the form that counts. Such a search can miss a still lower one. Seven further starting structures for DFT had a new bond or two between the vacancy's anions, or one anion moved into the empty site. Those gave no clearly lower form. Also relaxed: the same site from a starting structure with an anion in the empty site, 0.04 eV higher (its largest move is S's 1.94 Å and its shortest new contact is S–S at 2.06 Å); the same site from a starting structure with bonded anions, 0.38 eV higher (its largest move is S's 0.87 Å and its shortest new contact is S–S at 2.07 Å); the same site from its first guess, 0.57 eV higher (its largest move is S's 0.79 Å and its shortest new contact is S–S at 2.05 Å); the same site from a starting structure with bonded anions, 1.43 eV higher."]}, "run_times": {"this_property": ["The learned potential PET-OMat, relaxations of a supercell with a vacancy (79 atoms, 1 defect position): 45 s on 16 vCPUs (AMD EPYC).", "r²SCAN relaxation in a fixed cell, 21 runs (4 k-points): from 19 s (79 atoms, 6 steps) to 64 s (79 atoms, spin-polarised, 5 steps) on 16 vCPUs (AMD EPYC), summing to 14 min.", "r²SCAN single point, 25 runs (79 atoms, spin-polarised): from 21 s (4 k-points) to 2.8 min (18 k-points) on 16 vCPUs (AMD EPYC), summing to 20 min.", "r²SCAN single point, 2 runs (20 atoms): 8 s (16 k-points) and 18 s (72 k-points) on 4 vCPUs (AMD EPYC).", "Together these used 9.2 vCPU-hours.", "Its runs, timed or not, include those on the perfect crystal, but not any shared ones behind its element's energy."]}}